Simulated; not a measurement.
{"formula": "LaBiO3", "space_group": "C2/c", "property": "band gap", "method": {"name": "HSE06, without phonons or spin–orbit coupling, but for the values that name the coupling", "program": "dft"}, "notes": ["The change that spin–orbit coupling makes to the gap is from HSE06 made self-consistent with it.", "Coordinates of k are in the reciprocal axes of the conventional cell."], "caution": "The crystal's structure or ground state is in some doubt; see the notes after the results.", "values": {"band_gap_eV": 4.31, "gap_type": "direct", "valence_top_at": "zone-boundary point k = (0.5, 0.5, −0.5)", "conduction_bottom_at": "zone-boundary point k = (0.5, 0.5, −0.5)", "least_direct_gap_eV": 4.31, "band_gap_with_spin_orbit_eV": 4.18, "least_direct_gap_with_spin_orbit_eV": 4.18}, "structure": {"cell": {"a": 10.964, "b": 6.591, "c": 11.242, "beta": 108.61}, "sites": [["La", "4c", 0.25, 0.25, 0], ["La", "4e", 0, 0.2439, 0.25], ["Bi", "8f", 0.1347, 0.3526, 0.6375], ["O", "8f", 0.074, 0.3449, 0.0788], ["O", "8f", 0.1491, 0.4564, 0.8185], ["O", "8f", 0.1819, 0.0482, 0.3651]], "relaxed_in": "r²SCAN", "starting_structure": "a calculated one from the Alexandria database"}, "ground_state": {"method": "r²SCAN", "program": "dft", "energy_above_hull_meV_per_atom": 89, "band_gap_eV": 3.56, "band_gap_with_spin_orbit_eV": 3.44, "magnetic_order": "none"}, "notes_on_the_results": {"notes": ["The remaining notes are on the crystal's structure and ground state.", "The crystal's relaxation began in space group Cc with 20 atoms in the primitive cell, and ended within 0.03 Å of the higher symmetry of space group C2/c.", "Another structure of this formula, one built by analogy with a form of LaAsO₃, in space group P2_1/m, lies 10 meV per atom below the crystal."], "on_the_method": {"known_error": "In our tests on crystals other than halides to which it gave 4 to 6 eV, HSE06 missed 14 measured band gaps by 0.4 eV on average, nearly always too narrow, and 28 edges of absorption by as much, either way."}}, "run_times": {"this_property": ["HSE06 single point with band energies, 2 runs (20 atoms, 15 k-points): 32 s (bands at 1 k-point) and 52 s (bands at 6 k-points) on 16 vCPUs (AMD EPYC).", "HSE06+SOC single point with band energies (20 atoms, 15 k-points, bands at 1 k-point): 2.3 min on 32 vCPUs (AMD EPYC).", "Together these used 97 vCPU-minutes."]}}